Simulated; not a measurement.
{"formula": "Zr8Sb", "space_group": "I4/mmm", "property": "optical response and colour of a metal", "method": {"name": "r²SCAN", "program": "dft", "known_error": "In our tests on 21 metals, its reflectance near 633 nm missed the measured one by 4 percentage points in the median, but by 19 to 28 in copper, TiN and AuAl₂, and in an earlier test by 38 in VN."}, "notes": ["The spectrum is that of independent particles, without local fields or spin–orbit coupling. The free electrons' damping isn't calculated, but taken as 0.1 eV. The transitions between bands are smeared by 0.1 eV, and their lifetimes, which would smooth peaks and dips, are left out.", "A reflectance is a flat surface's at normal incidence, and the colour is that of its mirror reflection in daylight. They and ε are means over polarisations. The film is free-standing and has that mean ε, and the sunlight is AM1.5G. The sphere is far smaller than the wavelength, and a value for a range is a mean over photon energy.", "The lowest plasmon is taken as the first energy at which ε₁ rises through zero with an ε₂ under 2, or under 5 if that zero is sharp. The strongest peak of energy loss can lie far higher. Over 8 eV ε₁ often grazes zero, so the plasmon can be many eV wide, and another zero could have counted. Its energy hasn't been tested against measurement."], "values": {"unscreened_plasma_energy_of_free_electrons_eV": 2.98, "polarisation_of_plasmon_and_onset": "none, as they are those of the mean ε", "lowest_plasmon_eV": 16.57, "interband_onset_eV": null, "reflectance_percent": {"450 nm": 53, "550 nm": 56, "633 nm": 59, "650 nm": 60}, "permittivity_at_633_nm": {"ε1": -4.5, "ε2": 22}, "interband_ε2": {"0.5 eV": 112, "0.75 eV": 75, "1 eV": 59, "1.25 eV": 34, "1.5 eV": 28, "2 eV": 21, "3 eV": 17, "5 eV": 7.5}, "plasmonic_quality_−ε1/ε2_at_633_nm": 0.2, "colour_CIELAB": {"L*": 80, "a*": 1, "b*": 3, "C*": 3}, "sunlight_absorbed_by_an_opaque_piece_percent": 37, "daylight_through_a_10_nm_film_percent": 22, "width_of_hyperbolic_range_eV": 0.0, "absorption_of_a_small_sphere_in_water_um2_per_um3": {"400 to 700 nm": 14, "700 to 1350 nm": 4.4}, "mean_interband_ε2_from_800_to_2500_nm": 57}, "structure": {"cell": {"a": 9.746, "c": 4.329}, "sites": [["Zr", "8h", 0.3342, 0.3342, 0], ["Zr", "8i", 0.3315, 0, 0], ["Sb", "2a", 0, 0, 0]], "relaxed_in": "r²SCAN", "starting_structure": "a calculated one from the Alexandria database"}, "ground_state": {"method": "r²SCAN", "program": "dft", "energy_above_hull_meV_per_atom": 71, "magnetic_order": "none"}, "notes_on_the_results": {"notes": ["With the transitions between bands, the lowest plasmon lies at 16.57 eV, where the mean ε₁ rises through zero and ε₂, with the free electrons' part, is 0.34.", "The mean ε₂ of the transitions between bands is already over 1 at 0.3 eV, the lowest energy that is looked at, so no onset is given. A clear window, in which it stays under 1 just above the plasmon, is looked for only where the plasmon lies under 5 eV.", "At 633 nm, depending on the polarisation, it reflects 61% across c and 55% along c, a contrast of 7 points by the unrounded values.", "The absorption of a small sphere of it in water has no strong, clear peak between 0.5 and 5 eV, but rises to 71 μm² per μm³ by 5 eV. The sphere's plasmon needs ε₁ near −3.5 and a small ε₂.", "From 2.74 eV to 2.99 eV, ε₁ is negative for one polarisation and positive for another, and that is the widest of several such stretches. But to count as hyperbolic it has to be larger in size than ε₂ in both, and no such range is 0.05 eV wide. Within that stretch it comes nearest at 2.88 eV, where ε is −3.2 + 17i across c and 0.56 + 16i along c."]}, "run_times": {"this_property": ["r²SCAN single point with independent-particle optics (9 atoms, 320 k-points, 80-point k-mesh for the optics, 156 bands, k·p interpolation between the k-points): 71 s on 4 vCPUs (AMD EPYC)."]}}